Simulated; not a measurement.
{"formula": "AsSe2", "space_group": "P2_1", "property": "effective masses", "method": {"name": "r²SCAN+rVV10 without spin–orbit coupling or phonons, as the bare bands' conductivity masses, averaged over each edge's carriers at 300 K", "program": "The DFT code and BoltzTraP2 26.3.1", "known_error": "In our tests against HSE06 with spin–orbit coupling, r²SCAN's mean masses were 8% off for the electrons of 12 semiconductors and 13% off for the holes of nine, which were mostly too light."}, "notes": ["A carrier's mass is the harmonic mean over directions.", "The distance to the next band is the least at one k-point, among the states within 0.1 eV of the edge.", "Coordinates of k are in the reciprocal axes of the conventional cell."], "caution": "The crystal's structure or ground state is in some doubt; see the notes after the results.", "values": {"electron_mass_mₑ": 0.46, "electron_masses_by_direction_mₑ": {"along b": 0.19, "at 13° from the normal to the bc plane": 1.4, "at 13° from c": 1.8}, "electron_density_of_states_mass_mₑ": 0.76, "effective_density_of_conduction_states_at_300_K_per_cm3": 1.6e+19, "conduction_bottom_at": "Γ", "distance_to_the_next_conduction_band_eV": 0.36, "hole_mass_mₑ": 1.1, "hole_masses_by_direction_mₑ": {"along [101]": 0.81, "along b": 0.96, "at 6° from [10−1]": 1.8}, "hole_density_of_states_mass_mₑ": 2.8, "effective_density_of_valence_states_at_300_K_per_cm3": 1.2e+20, "valence_top_at": "near k = (0.19, 0, 0)", "distance_to_the_next_valence_band_eV": 0.01}, "structure": {"cell": {"a": 7.496, "b": 10.446, "c": 8.162, "beta": 105.75}, "sites": [["As", "2a", 0.0426, 0, 0.3789], ["As", "2a", 0.095, 0.5075, 0.1567], ["As", "2a", 0.2585, 0.2829, 0.9312], ["As", "2a", 0.3868, 0.289, 0.467], ["Se", "2a", 0.0313, 0.2785, 0.6492], ["Se", "2a", 0.0398, 0.2822, 0.1138], ["Se", "2a", 0.2492, 0.9843, 0.6697], ["Se", "2a", 0.2745, 0.0099, 0.2117], ["Se", "2a", 0.3049, 0.5083, 0.9693], ["Se", "2a", 0.3093, 0.5104, 0.4421], ["Se", "2a", 0.3841, 0.7805, 0.6996], ["Se", "2a", 0.4113, 0.8057, 0.24]], "relaxed_in": "r²SCAN+rVV10", "starting_structure": "a guess, made by putting other elements into another crystal's structure, and relaxing or resizing it with learned potentials"}, "ground_state": {"method": "r²SCAN+rVV10", "program": "dft", "energy_above_hull_meV_per_atom": 21, "magnetic_order": "none"}, "notes_on_the_results": {"notes": ["The remaining notes are on the crystal's structure and ground state.", "Another structure of this formula, one from Alexandria in space group C2, whose strongest bonds, judged by their lengths, form layers, lies 6 meV per atom below the crystal.", "At its size, the gap in r²SCAN+rVV10 is typically 20 to 40% too narrow, by our tests, and can be under half the real one."]}, "run_times": {"this_property": ["r²SCAN+rVV10 single point with band energies, 7 runs (24 atoms, 40 k-points): from 20 s (bands at 1 k-point) to 3.8 min (bands at 320 k-points) on 16 vCPUs (AMD EPYC), summing to 15 min.", "BoltzTraP2, band interpolation and Boltzmann transport (24 atoms, 8 bands, 730 irreducible k-points): 24 s on 4 vCPUs (AMD EPYC).", "Together these used 4.0 vCPU-hours."]}}